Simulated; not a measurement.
{"material": "amorphous Si₆₆Zr₁₉La₁₅ oxynitride with 59% N", "nominal_atomic_percent": {"La": 6.03, "N": 35.27, "O": 24.51, "Si": 26.54, "Zr": 7.64}, "how_its_cells_were_made": "The learned potential PET-MAD-S 1.6 cooled 6 melts of about 100 atoms (starting temperature 3700 to 4000 K) at 81 to 89 K/ps, with its pressure corrected to DFT's, to 45% of their starting temperature, and then to 300 K in a few ps. VASP, in r²SCAN+rVV10 without spin, then relaxed each glass's atoms and volume at 0 K. Springs kept the hot anions from pairing. So fast a quench leaves more disorder than a real glass has, and the composition may really crystallise or unmix.", "cells": 6, "density": {"method": "The volume that VASP's r²SCAN+rVV10 gave after the learned potential's quench.", "known_error": "It was 4% from the measured density (root mean square) in 45 oxide glasses and dense films.", "g_per_cm3": 4.08}, "thermal_conductivity": {"method": "Calculated by the harmonic theory of Allen and Feldman, in r²SCAN+rVV10 without spin, by our plane-wave PAW DFT code. That relaxed each cell's atoms again at its volume, to 0.003 eV/Å, and found its force constants by perturbation theory, at 500 eV and Γ. They were interpolated to 4×4×4 wavevectors, with the long-ranged forces of the Born charges. A mode's diffusivity sums its couplings to the others by the heat flux, and we gave that sum's delta function a Gaussian's standard deviation of 1.4 to 1.5 meV, which is four spacings of the lower half of the modes. The modes have Bose–Einstein statistics, and the structure is frozen at every temperature. Anharmonicity, the long free paths of sound waves, any electrons' heat and a film's interfaces are left out.", "known_error": "It usually reads low, and it failed its check on films. For about 55 bulk oxide glasses at room temperature, it gave a median 0.8 of the measured value, and 0.65 to 1.1 for eight in ten. About a quarter of those were measured as diffusivities, which we multiplied by our own heat capacities. For 19 oxide and nitride films the median was 0.8 too, but that range was 0.5 to 1.6, and it predicted the changes between one laboratory's films no better than assuming none. In–Zn and In–Ga–Zn oxides read 0.45 to 0.75, and no oxide of Hf or Zr could be checked. Other temperatures are nearly unchecked, and the cold values can be much lower still, as Si₃N₄'s was at 100 K.", "numerical_tests": "In tests on three to fourteen oxide cells each, other k-points, a higher cutoff or HSE06 moved the value at 300 K by under 2%. Twice the atoms moved Al₂O₃'s by 2%, and SiO₂'s by −1 ± 8%. VASP's force constants, with our own sum, agreed within 3% in two cells.", "at_300_k_w_per_m_k": 0.802, "its_standard_error_over_the_cells": 0.02, "by_cell_at_300_k_w_per_m_k": {"1": 0.857, "2": 0.854, "3": 0.778, "4": 0.766, "5": 0.818, "6": 0.74}, "thermal_diffusivity_at_300_k_mm2_per_s": 0.392, "by_temperature_w_per_m_k": {"100 K": 0.362, "150 K": 0.523, "200 K": 0.644, "250 K": 0.734, "300 K": 0.802, "400 K": 0.894, "500 K": 0.95, "600 K": 0.986}}, "minimum_thermal_conductivity": {"method": "Cahill and Pohl's formula, for comparison, with the speeds of sound from Voigt's averages of VASP's r²SCAN+rVV10 elastic constants. For those a learned potential proposed how the ions follow a strain.", "known_error": "For about 75 oxides and nitrides, the value at 300 K was a median 1.0 times the measured one, and 0.7 to 1.6 for eight in ten. Such cells' Young's moduli average about a fifth under the measured ones, so the speeds are probably a tenth low.", "longitudinal_and_transverse_speeds_km_per_s": [6.53, 3.53], "at_300_k_w_per_m_k": 1.1, "at_high_temperature_w_per_m_k": 1.4}, "thermodynamics": {"method": "Our harmonic sums over the same r²SCAN+rVV10 modes of our DFT code, at constant volume.", "known_error": "They weren't checked against measurements. They leave out anharmonicity, expansion, the glass transition and the configurational entropy.", "heat_capacity_j_per_g_k": {"100 K": 0.176, "150 K": 0.279, "200 K": 0.368, "250 K": 0.441, "300 K": 0.501, "400 K": 0.589, "500 K": 0.645, "600 K": 0.681}, "vibrational_entropy_at_300_k_j_per_k_and_mole_of_atoms": 15.0, "zero_point_energy_mev_per_atom": 93.2}, "vibrations": {"method": "Our sums over the same harmonic r²SCAN+rVV10 modes and Allen–Feldman diffusivities of our DFT code, with the cells pooled. A participation ratio is 1 where all atoms share a mode's energy equally.", "known_error": "They weren't checked against measurements. In four cells of various glasses, VASP's wavenumbers agreed within about 5 cm⁻¹ (root mean square). So small a cell describes the lowest band poorly, and overstates a localised mode's participation ratio.", "columns": ["per cent of the modes", "their mean diffusivity in mm²/s", "per cent of the conductivity at 300 K", "their mean participation ratio at Γ", "per cent of the infrared intensity at Γ, by the Born charges of every cell"], "by_wavenumber_per_cm": {"0 to 100": [6.0, 0.672, 15.9, 0.12, 0.8], "100 to 200": [12.7, 0.49, 23.9, 0.28, 3.2], "200 to 300": [12.9, 0.423, 19.5, 0.42, 4.4], "300 to 400": [12.7, 0.382, 15.5, 0.43, 6.3], "400 to 500": [11.7, 0.331, 10.7, 0.4, 9.1], "500 to 600": [9.0, 0.287, 6.1, 0.35, 9.3], "600 to 700": [7.1, 0.223, 3.0, 0.27, 9.3], "700 to 800": [6.8, 0.177, 1.8, 0.21, 12.3], "800 to 900": [7.3, 0.185, 1.6, 0.18, 17.1], "900 to 1000": [6.8, 0.216, 1.3, 0.17, 15.5], "1000 to 1100": [4.7, 0.197, 0.6, 0.11, 8.4], "1100 to 1200": [2.2, 0.109, 0.1, 0.05, 3.7], "1200 to 1300": [0.3, 0.016, 0.0, 0.02, 0.6]}}, "dielectric_response": {"method": "Perturbation theory in r²SCAN+rVV10 by our DFT code, on a shifted 2×2×2 mesh, with the ions' part from the harmonic modes at Γ. One soft mode can dominate that part in a cell, so these are medians over every cell.", "known_error": "These weren't themselves checked against measurements. In 356 oxide cells both constants were a median 2% above those of a method in VASP, whose static constant erred by about 25% against measured oxides. That one was 1.6 to 1.8 times too high for five of nine films with much La or Zr, and only 0.4 to 0.6 of the four highest measured constants, those of Nb₂O₅, SrTa₂O₆, LaLuO₃ and a bismuth borate.", "electronic_dielectric_constant": 4.27, "static_dielectric_constant": 14.5, "mean_born_charges_e": {"La": 4.16, "N": -2.6, "O": -2.22, "Si": 3.27, "Zr": 4.47}}, "run_times": ["r²SCAN+rVV10 relaxation, perturbation theory with a field and Allen–Feldman sums in our DFT code, 6 runs (97 to 102 atoms): 422 to 552 s each on 16 vCPUs (AMD EPYC)."]}